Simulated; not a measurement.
{"formula": "NaFe(SeO4)2", "space_group": "C2/m", "property": "magnetic ordering temperature, exchange couplings and magnons", "method": {"name": "r²SCAN+U (U = 2.5 eV on Fe) fit to collinear orders' energies, with a classical Monte Carlo", "program": "The DFT code and UppASD 6.0.2", "known_error": "On oxides and fluorides with a U it was mostly too low, and came within a quarter of the measured ordering temperature for 7 of 9 in our first test but only 1 of 11 in a second, where it gave 0.1 to 2 times the measured one, and it was far too high for a ferromagnetic iodide."}, "notes": ["The couplings are from the energies of collinear orders, with the relaxed crystal held. 10 runs were made, in cells of up to 24 atoms. The k-meshes have 30 to 36 points.", "The Curie–Weiss temperature is much rougher than an ordering temperature, and can have the wrong sign where couplings compete.", "A coupling's neighbours are the number of such pairs that an atom of its first site has, on average.", "With the same couplings, quantum spins S would have mean-field and Curie–Weiss temperatures (S + 1)/S times as large as these classical ones.", "With a U the couplings and magnons may still be too strong. Classical spins order too low, which can hide that in the temperature.", "The remaining notes are on the crystal's structure and ground state.", "In our tests on oxides, the gap in r²SCAN with a U missed measured ones by 0.5 eV on average, and was about as often too wide as too narrow.", "r²SCAN+U can choose the wrong magnetic order, or give one to a crystal that really has none."], "caution": "Some of these results are doubtful; see the notes after them.", "structure": {"cell": {"a": 8.241, "b": 5.465, "c": 7.124, "beta": 91.63}, "sites": [["Na", "2a", 0, 0, 0], ["Fe", "2c", 0, 0, 0.5], ["Se", "4i", 0.3626, 0, 0.7251], ["O", "4i", 0.2374, 0, 0.54], ["O", "4i", 0.2804, 0, 0.9266], ["O", "8j", 0.0194, 0.2538, 0.2925]], "relaxed_in": "r²SCAN+U (U = 2.5 eV on Fe)", "starting_structure": "a measured one from the Crystallography Open Database"}, "values": {"neel_temperature_K": null, "mean_field_temperature_K": 33, "curie_weiss_temperature_K": -31, "model_keeps_the_order": true, "magnon_bandwidth_meV": 3.4, "fastest_magnon_speed_km_per_s": 2.8, "mean_spins_with_what_they_induce_μB": {"Fe": 5.0}, "chief_couplings": [{"pair": "Fe–Fe", "distance_Å": 4.94, "neighbours": 4, "spins": "half opposed", "J_meV": 0.08}, {"pair": "Fe–Fe", "distance_Å": 5.46, "neighbours": 2, "spins": "opposed", "J_meV": -4.21}, {"pair": "Fe–Fe", "distance_Å": 7.12, "neighbours": 2, "spins": "parallel", "J_meV": 0.01}, {"pair": "Fe–Fe", "distance_Å": 8.57, "neighbours": 4, "spins": "half opposed", "J_meV": -0.01}, {"pair": "Fe–Fe", "distance_Å": 8.98, "neighbours": 4, "spins": "opposed", "J_meV": 0.0}]}, "ground_state": {"method": "r²SCAN+U", "program": "dft", "energy_above_hull_meV_per_atom": 0, "magnetic_order": "antiferromagnetic"}, "notes_on_the_results": {"notes": ["They are fitted to E = −Σ J e·e over pairs of unit vectors, so a positive J favours parallel spins. There are 5 couplings, out to 9.0 Å, which take in those of longer bonds. The fit has no separate term for 2 bonds within that reach. They have as many terms as there are energies, so nothing tests the fit.", "All of one atom's couplings add up to: Fe +8.44 meV. In such a sum each counts as positive where it favours this order. In the model, parallel spins lie 8.3 meV per spin above this order, with the structure held.", "In the model this order is stable against every small turn, so no spiral, canting or other order lies lower.", "In a classical Monte Carlo (UppASD) it orders at 1.9 K, against 33 K in mean field. Its couplings of over a twentieth of the strongest join the spins only into chains. The Monte Carlo's figure then rests on what little holds the order together, and on the shape of the sample that was simulated, so it isn't given as a value. Whether and where the real crystal orders would also depend on quantum fluctuations and on the anisotropy, which is left out.", "The magnons are from linear spin-wave theory without anisotropy. The long waves' speed in the slowest direction couldn't be settled."]}, "run_times": {"this_property": ["r²SCAN+U single point, 6 runs (24 atoms, spin-polarised): from 6 s to 11 s (both of those: 36 k-points) on 16 vCPUs (AMD EPYC), summing to 51 s.", "r²SCAN+U single point, 4 runs (24 atoms, spin-polarised): from 24 s (30 k-points) to 40 s (32 k-points) on 4 vCPUs (AMD EPYC), summing to 2.1 min.", "UppASD, classical Heisenberg Monte Carlo temperature scan with the model's ground state and spin waves (2 spins and 16 couplings per cell, supercells of some thousands of spins): 27 s on 16 vCPUs (AMD EPYC).", "Together these used 29 vCPU-minutes."]}}